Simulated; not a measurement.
{"formula": "BaIrGeBi", "space_group": "P4/nmm", "property": "plasma frequency and Fermi velocity", "method": {"name": "r²SCAN+rVV10", "program": "The DFT code and BoltzTraP2 26.3.1", "known_error": "In our tests on 28 metals, its plasma frequencies missed the measured ones by 13% in the median and were mostly too high, most of all in the magnets Fe and FeSn, at 1.7 and 2.6 times the measured."}, "notes": ["BoltzTraP2 interpolated the bands from 11396 irreducible k-points. The sums over the Fermi surface are at 300 K, without spin–orbit coupling. The plasma frequency is Drude's, unscreened. All electrons are taken to have one mean free path λ, which isn't calculated. Correlations that make electrons heavier are left out."], "structure": {"origin_choice": 2, "cell": {"a": 4.318, "c": 11.745}, "sites": [["Ba", "2c", 0.25, 0.25, 0.2424], ["Ir", "2a", 0.75, 0.25, 0], ["Ge", "2c", 0.25, 0.25, 0.8948], ["Bi", "2b", 0.75, 0.25, 0.5]], "relaxed_in": "r²SCAN+rVV10", "starting_structure": "a calculated one from the Alexandria database"}, "values": {"plasma_frequency_eV": 5.21, "rms_fermi_velocity_1e5_m_per_s": 9.36, "resistivity_times_mean_free_path_1e-16_ohm_m2": 22.2, "lowest_plasma_frequency_eV": 0.68, "highest_plasma_frequency_eV": 6.36, "resistivity_times_mean_free_path_along_best_axis_1e-16_ohm_m2": 15.1, "resistivity_times_mean_free_path_along_worst_axis_1e-16_ohm_m2": 444}, "ground_state": {"method": "r²SCAN+rVV10", "program": "dft", "energy_above_hull_meV_per_atom": 92, "magnetic_order": "none"}, "notes_on_the_results": {"notes": ["The plasma frequency is 6.36 eV in the ab plane and 0.68 along c, with a root mean square of 5.21. On their own k-mesh, these sums have 0.32 states per eV and atom at the Fermi level.", "The resistivity times λ is 15.1 × 10⁻¹⁶ Ω m² in the ab plane and 444 along c, with a harmonic mean of 22.2."]}, "run_times": {"this_property": ["r²SCAN+rVV10 single point with band energies (8 atoms, 196 k-points, bands at 45 k-points): 19 s on 4 vCPUs (Intel Xeon).", "r²SCAN+rVV10 single point with band energies, 19 runs (8 atoms, 196 k-points): from 8 s (bands at 105 k-points) to 2.1 min (bands at 1,899 k-points) on 16 vCPUs, summing to 11 min.", "BoltzTraP2, band interpolation and Boltzmann transport, 5 runs (8 atoms, 5 bands): from 4 s (45 irreducible k-points) to 22 s (1,518 irreducible k-points) on 4 vCPUs (Intel Xeon), summing to 51 s.", "BoltzTraP2, band interpolation and Boltzmann transport, 2 runs (8 atoms, 5 bands): 2.0 min (4,224 irreducible k-points) and 11 min (11,396 irreducible k-points) on 32 vCPUs (AMD EPYC).", "Together these used 9.8 vCPU-hours."]}}